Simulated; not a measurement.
{"formula": "Ca5Ni15B4", "space_group": "P6_3/mmc", "property": "surface energy and work function", "of": {"face": "(1 0 -1 1)", "terminations": ["Ca, with 3 Ni at 0.15 Å beneath it as cut", "CaNi, with B at 0.17 Å beneath it as cut"]}, "method": {"name": "r²SCAN on a slab", "program": "dft", "known_error": "In our r²SCAN tests, work functions were 0.2 eV too low on average and up to 0.7 (37 faces of 16 crystals), and five elements' mean surface energies within 21% of measurement; compounds' are untested."}, "notes": ["The slab has no spin, so any moment that Ni would take up at the face is left out.", "The surface stress is rough: in our test on one face of a metal, it went from 0.8 to 1.9 N/m with the mesh and the thickness.", "The cut breaks 34.7 Ca–Ni (2.83 to 3.22 Å), 18.4 Ni–Ni (2.47 to 2.92 Å), 8.5 Ca–B (2.92 Å), 5.7 Ni–B (2.00 to 2.02 Å) and 3.5 Ca–Ca (3.09 to 3.27 Å) bonds per nm², for the two new faces together.", "The slab's two sides differ, so its energy and stress are their means, and any pair of numbers is in the order of the terminations.", "The slab is bare and stoichiometric. A learned potential (PET-OMat) chose its cut and starting positions, from which r²SCAN relaxed it, with its middle held. A reconstruction may have been missed, and no other thickness was tried."], "structure": {"cell": {"a": 5.05, "c": 27.585}, "sites": [["Ca", "2c", "1/3", "2/3", 0.25], ["Ca", "4f", "1/3", "2/3", 0.0185], ["Ca", "4f", "1/3", "2/3", 0.1313], ["Ni", "2a", 0, 0, 0], ["Ni", "2b", 0, 0, 0.25], ["Ni", "2d", "1/3", "2/3", 0.75], ["Ni", "12k", 0.1639, 0.3278, 0.578], ["Ni", "12k", 0.1673, 0.3346, 0.6777], ["B", "4e", 0, 0, 0.1284], ["B", "4f", "1/3", "2/3", 0.6267]], "relaxed_in": "r²SCAN", "starting_structure": "a measured one from the Crystallography Open Database", "slab": {"atoms": 144, "thickness_A": 13.0, "surface_cell": {"a": 5.05, "b": 28.04, "gamma": 84.8}}}, "values": {"mean_surface_energy_J_per_m2": 1.79, "work_function_eV": [3.59, 3.62], "mean_tensile_surface_stress_averaged_over_directions_N_per_m": 1.4, "outer_atoms_move_out_from_slab_middle_A": [{"Ca": 0.06}, {"Ni": -0.2, "Ca": -0.2}]}, "ground_state": {"method": "r²SCAN", "program": "dft", "energy_above_hull_meV_per_atom": 0, "magnetic_order": "none"}, "notes_on_the_results": {"notes": ["Another cut of this face gives 1.77 J/m², as the mean of its two sides."]}, "run_times": {"this_property": ["The learned potential PET-OMat, first guess at the structure, which DFT may not use (48 atoms): 11 s on 4 vCPUs (Intel Xeon).", "The learned potential PET-OMat, screening and relaxations of candidate slabs, 6 runs: from 7 s (at most 112 atoms) to 3.3 min (at most 144 atoms, 4 faces) on 16 vCPUs (AMD EPYC), summing to 9.1 min.", "r²SCAN relaxation in a fixed cell, 5 runs (cell with vacuum): from 1.7 min (48 atoms, 64 k-points, 4 steps) to 23 min (144 atoms, 16 k-points, 5 steps) on 16 vCPUs (Intel Xeon), summing to 57 min.", "r²SCAN single point, 9 runs: from 48 s (48 atoms, 363 k-points) to 20 min (144 atoms, 22 k-points, cell with vacuum) on 16 vCPUs (Intel Xeon), summing to 59 min.", "Together these used 33 vCPU-hours.", "These runs were for 5 cuts of its faces together."]}}